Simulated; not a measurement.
{"formula": "Ti3CoPt", "space_group": "P2_1/m", "property": "altermagnetism and spin splitting", "method": {"name": "r²SCAN", "program": "dft", "known_error": "Its classing of a given order agreed with a second analysis for all 137 antiferromagnets in our tests, so it is as sure as the calculated order and structure."}, "notes": ["The values leave out spin–orbit coupling.", "The remaining notes are on the crystal's structure and ground state.", "r²SCAN puts the magnetic metals Cr, Fe and Co too low in energy beside many of their compounds, so one that has been made can seem unstable, most of all where that element is among its competing phases.", "r²SCAN can give a metal moments that are too large, or that the real one lacks, and can choose the wrong order."], "caution": "The crystal's structure or ground state is in some doubt; see the notes after the results.", "structure": {"cell": {"a": 5.176, "b": 4.339, "c": 7.146, "beta": 110.51}, "sites": [["Ti", "2e", 0.0233, 0.25, 0.2348], ["Ti", "2e", 0.325, 0.25, 0.9623], ["Ti", "2e", 0.6198, 0.25, 0.4115], ["Co", "2e", 0.1296, 0.25, 0.6007], ["Pt", "2e", 0.7083, 0.25, 0.7967]], "relaxed_in": "r²SCAN", "starting_structure": "a calculated one from the Alexandria database"}, "values": {"is_altermagnet": false, "largest_spin_moment_within_a_sphere_μB": 0.95}, "ground_state": {"method": "r²SCAN", "program": "dft", "energy_above_hull_meV_per_atom": 122, "magnetic_order": "antiferromagnetic", "kind_of_order_is_decided_in_this_method": false}, "notes_on_the_results": {"notes": ["In the calculated order, spins are opposed in all of the Co–Ti2 pairs at 2.42 Å and in all of the Co–Co pairs at 2.69 Å. An element's sites are numbered as they come in the structure. The real crystal's pattern can be another.", "It isn't an altermagnet, since a translation takes one spin's atoms to the other's, which makes the two spins' bands the same at every k-point. None of the orders that were searched is one.", "The remaining notes are on the crystal's structure and ground state.", "The magnetic order is undecided, since the lowest states are too close to rank with confidence."]}}